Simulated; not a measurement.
{"material": "amorphous SiO₂/largely crystalline HfO₂ with an oxide layer of 50% Mg and 50% Nb, at 10.9×10¹⁴ cations/cm²", "family": "thinner and thicker dipole layers between amorphous silica and largely crystalline hafnia", "design": {"dopant": "Mg", "codopant": "Nb", "share": 50, "cations": 12}, "added_cations_1e14_per_cm2": {"Mg": 5.44, "Nb": 5.44}, "method": "Learned potentials made this structure. NEP89 quenched the two films, and PET-MAD relaxed them, and then, with every mass set to 25 u, melted the middle of the stack at 5000 K, held it at 3200 K for 4.5 ps, cooled it to 1400 K in 9 ps and then to 100 K, and relaxed it. r²SCAN at 500 eV (PAW, Γ point, dipole correction) then relaxed it for up to 12 steps, towards 0.12 eV/Å. Atoms tagged 0 stayed where the potentials put them, and those tagged 2 moved as one body. The undoped stacks' and crystalline oxides' values were calculated beforehand in the DFT code, with the same PAW files. A threshold shift is the vacuum step of a blank, which is the same stack with a layer of HfO₂, less this stack's. The blank's layer has as many cations as this one. What HSE06 adds to the blank is taken from a blank with eight. No cell was tested for whether bonds still join the silica to the hafnia.", "check_against_measurements": "At this dose the method failed its check. With La, Al and Y, mean shifts from the blank were 0.37 V off, where predicting no shift gives 0.29, though the three came out in the measured order. From the stack with no layer, which wasn't the check's zero, they were 0.20 V off. The measured values were interpolated or scaled from other doses, and the other elements and quantities are unchecked at this one. Measured with Mg alone, in other stacks: −0.2 V (Ritzenthaler et al., ICICDT 2015) and −0.5 V (Sato et al., VLSI Symposium 2008), both at unknown doses. No measured shift was compared for Nb.", "limits": "There is no silicon channel, gate metal or fixed charge, and the layer was put at the interface by hand. The potentials have no explicit long-range electrostatics. PET-MAD's energies favour large dipoles more than r²SCAN's do, so it probably exaggerates differences between layers. The slab's free faces can set its gap. The melt's height is fixed by an assumed volume for each oxide, which the added thickness mostly repeats.", "note": "This is one small glass. Its step scatters from glass to glass by 0.6 to 1.2 V, depending on the layer, so only the mean of many is a prediction. A state's shares are as the DFT code divides it among the atoms, and another division would give other shares.", "zero_of_the_shifts": "The blank only adds HfO₂ to HfO₂, which should shift nothing, yet its vacuum step lies 0.41 ± 0.05 V from that of the stack with no layer, for an unknown cause. So the zero of these shifts is unsure by about that much, and those from the blank were mostly more negative than the measured ones. This layer's mean shift is negative from the blank and positive from the stack with no layer, so the calculation doesn't show which way it moves a threshold.", "threshold_shift_of_all_cells_V": {"mean": -0.16, "standard_error": 0.075, "cells": 128, "mean_from_the_stack_with_no_layer": 0.25}, "r2SCAN": {"vacuum_step_hafnia_less_silica_eV": -1.178, "slab_gap_eV": 3.653, "highest_filled_state_shares": {"O": 0.95, "Si": 0.0, "Hf": 0.04, "Mg": 0.0, "Nb": 0.0}, "lowest_empty_state_shares": {"O": 0.32, "Si": 0.01, "Hf": 0.02, "Mg": 0.01, "Nb": 0.64}, "threshold_shift_V": -0.662, "largest_force_left_eV_per_angstrom": 0.306, "dopants": {"Mg": {"effective_coordination_number": 4.67, "oxygen_bond_angstrom": 2.063, "share_of_its_oxygens_on_Si": 0.4, "share_of_its_oxygens_on_Hf": 0.48}, "Nb": {"effective_coordination_number": 4.26, "oxygen_bond_angstrom": 1.895, "share_of_its_oxygens_on_Si": 0.25, "share_of_its_oxygens_on_Hf": 0.38}}, "Si_O_Si_bridges": 41, "oxygens_on_one_Si": 13, "O_O_bonds": 0}, "structure_from_the_learned_potentials": {"cell_angstrom": [10.5, 10.5, 30.0], "elements": "O O O O O Si Si O O O O O O O Si O O Si O O O Si Si Si Si O O Si O O O Si O Si O O O O O O O Si O O O Si O Si O O Si Si O O Si O Si O O Si Si O O O Si O Si O O Si O Si O O O O Hf Hf O Hf Hf O O O O O O O O Hf O O Hf Hf O Hf O Hf Hf O O O Hf O Hf Hf O Hf O Hf O O O O Hf O Hf Hf O Hf O Hf O Hf O O O O O O O O O O O O O O O Hf Hf Hf O O Mg O O O Nb O Nb O O O O Nb Mg O Mg O O Mg O Mg Nb O Mg Nb O O O Nb O O O O O", "tags": "000100001100000111100001011101001111100100100110101111101101001110011110211212212211111222212122211111211222112122121222111211122212112221212112111111111111111111111111111111111", "positions_angstrom": [[8.595, 2.858, 5.164], [7.49, 2.323, 7.474], [4.572, 2.184, 7.758], [6.169, 7.895, 12.546], [8.938, 7.068, 8.415], [7.246, 3.088, 6.065], [4.482, 1.883, 6.169], [7.182, 4.684, 6.347], [5.601, 1.959, 13.758], [4.678, 0.296, 9.53], [0.291, 10.341, 7.828], [3.583, 8.041, 5.712], [9.866, 8.601, 6.122], [5.073, 6.066, 6.276], [10.054, 2.414, 5.766], [0.973, 2.988, 10.27], [0.293, 5.843, 13.75], [5.003, 1.881, 9.306], [3.404, 5.103, 9.941], [5.875, 2.416, 5.485], [7.478, 7.368, 6.313], [3.532, 6.531, 6.316], [8.811, 2.454, 8.396], [2.122, 9.923, 11.912], [6.568, 6.095, 6.85], [9.047, 3.709, 9.45], [2.245, 0.983, 9.145], [5.81, 2.97, 15.028], [2.935, 6.519, 7.836], [0.679, 9.358, 12.342], [10.207, 0.818, 5.428], [3.209, 9.513, 6.299], [5.393, 4.495, 11.675], [9.863, 8.782, 11.61], [2.039, 1.052, 11.753], [3.731, 2.645, 10.384], [8.993, 1.14, 9.321], [2.65, 5.409, 5.502], [6.499, 6.269, 8.471], [6.311, 2.498, 9.864], [4.184, 0.282, 5.924], [2.167, 3.931, 6.043], [0.835, 5.423, 9.445], [8.343, 9.506, 7.941], [10.048, 2.59, 7.376], [7.629, 6.844, 9.519], [7.448, 0.268, 14.398], [9.527, 10.202, 8.838], [7.65, 5.743, 10.701], [0.786, 3.398, 5.34], [3.912, 4.204, 11.204], [2.154, 1.947, 10.427], [10.001, 9.295, 10.076], [2.657, 9.294, 10.496], [9.545, 5.85, 12.677], [2.064, 4.099, 7.677], [3.204, 10.156, 9.25], [9.965, 4.607, 11.659], [1.741, 9.798, 5.704], [10.455, 4.253, 10.164], [8.673, 8.107, 7.146], [3.147, 9.31, 7.902], [9.786, 7.177, 11.767], [3.194, 9.541, 13.02], [6.969, 8.971, 11.712], [3.262, 2.797, 5.638], [2.335, 5.307, 8.748], [7.214, 8.31, 10.191], [6.328, 10.494, 11.947], [6.822, 1.082, 13.067], [8.499, 9.323, 12.25], [0.245, 10.005, 6.238], [3.985, 2.75, 24.77], [5.09, 2.689, 21.202], [5.073, 6.297, 21.18], [1.544, 2.749, 24.83], [8.995, 1.027, 20.652], [2.693, 4.499, 24.405], [9.193, 7.998, 22.816], [1.179, 9.759, 19.667], [0.105, 6.248, 23.306], [9.234, 9.754, 24.766], [2.65, 2.807, 20.783], [7.425, 7.475, 15.349], [5.06, 1.116, 18.982], [5.155, 9.816, 21.018], [2.414, 4.514, 15.34], [9.233, 2.753, 24.768], [6.792, 2.751, 24.823], [2.692, 0.998, 24.404], [6.473, 1.001, 23.005], [0.658, 6.851, 17.309], [7.939, 4.5, 24.397], [3.878, 4.594, 20.656], [1.544, 9.747, 24.829], [0.106, 2.75, 23.3], [9.196, 1.007, 22.812], [1.364, 2.88, 19.273], [3.812, 0.998, 20.757], [7.652, 8.049, 18.914], [5.402, 4.51, 19.27], [10.436, 4.463, 19.193], [2.692, 7.997, 24.406], [0.725, 9.795, 17.579], [1.119, 6.244, 19.462], [5.355, 6.251, 23.296], [6.469, 4.501, 23.006], [7.94, 8.0, 24.398], [2.322, 8.092, 19.009], [7.166, 5.486, 15.7], [3.945, 1.001, 22.818], [10.236, 8.011, 19.354], [6.793, 6.251, 24.822], [3.986, 9.753, 24.776], [8.795, 7.886, 20.701], [3.944, 8.005, 22.819], [3.809, 7.97, 20.683], [7.942, 1.001, 24.396], [1.221, 1.0, 23.014], [0.108, 9.748, 23.299], [10.334, 6.215, 21.159], [9.11, 4.417, 20.716], [2.496, 0.826, 19.198], [5.355, 2.75, 23.297], [5.616, 5.91, 16.899], [3.693, 6.648, 13.863], [10.38, 2.702, 21.165], [1.219, 4.501, 23.019], [1.546, 6.248, 24.836], [3.988, 6.251, 24.772], [10.344, 9.866, 21.176], [6.794, 9.751, 24.824], [2.633, 9.685, 21.064], [10.441, 1.106, 19.15], [9.19, 4.506, 22.813], [3.942, 4.504, 22.816], [9.234, 6.25, 24.777], [7.924, 2.794, 20.368], [1.221, 7.995, 23.017], [6.408, 9.669, 19.251], [5.354, 9.751, 23.3], [6.362, 6.261, 18.772], [8.136, 5.556, 13.447], [6.471, 8.002, 23.007], [7.302, 3.629, 11.058], [3.236, 10.238, 16.736], [3.437, 7.446, 16.386], [8.817, 9.277, 16.616], [1.816, 8.249, 16.87], [8.052, 5.78, 17.48], [3.696, 1.315, 17.408], [0.281, 3.027, 14.049], [7.899, 2.213, 12.619], [5.4, 4.531, 14.756], [1.63, 8.614, 15.067], [3.51, 8.312, 14.434], [8.933, 2.397, 14.432], [5.174, 9.086, 14.874], [4.006, 5.578, 15.729], [2.266, 2.496, 17.442], [7.848, 6.0, 20.38], [6.175, 2.74, 19.572], [7.813, 9.745, 20.824], [9.141, 7.482, 17.56], [1.482, 4.341, 13.835], [7.39, 3.311, 15.432], [6.453, 6.044, 12.329], [9.492, 0.326, 17.432], [2.45, 4.676, 19.086], [4.94, 2.288, 16.258], [8.008, 0.6, 18.71], [6.909, 9.271, 15.544], [2.74, 4.08, 12.317], [9.513, 1.546, 16.173], [5.156, 7.954, 19.135], [2.568, 6.343, 20.891], [6.253, 9.777, 17.176]]}, "structure_after_r2SCAN": {"cell_angstrom": [10.5, 10.5, 30.0], "elements": "O O O O O Si Si O O O O O O O Si O O Si O O O Si Si Si Si O O Si O O O Si O Si O O O O O O O Si O O O Si O Si O O Si Si O O Si O Si O O Si Si O O O Si O Si O O Si O Si O O O O Hf Hf O Hf Hf O O O O O O O O Hf O O Hf Hf O Hf O Hf Hf O O O Hf O Hf Hf O Hf O Hf O O O O Hf O Hf Hf O Hf O Hf O Hf O O O O O O O O O O O O O O O Hf Hf Hf O O Mg O O O Nb O Nb O O O O Nb Mg O Mg O O Mg O Mg Nb O Mg Nb O O O Nb O O O O O", "tags": "000100001100000111100001011101001111100100100110101111101101001110011110211212212211111222212122211111211222112122121222111211122212112221212112111111111111111111111111111111111", "positions_angstrom": [[8.595, 2.858, 5.164], [7.49, 2.323, 7.474], [4.572, 2.184, 7.758], [6.073, 8.003, 12.404], [8.938, 7.068, 8.415], [7.246, 3.088, 6.065], [4.482, 1.883, 6.169], [7.182, 4.684, 6.347], [6.099, 2.058, 13.579], [4.683, 0.286, 9.549], [0.291, 10.341, 7.828], [3.583, 8.041, 5.712], [9.866, 8.601, 6.122], [5.073, 6.066, 6.276], [10.054, 2.414, 5.766], [1.014, 2.973, 10.265], [0.437, 5.908, 13.738], [5.035, 1.863, 9.291], [3.468, 5.108, 9.868], [5.875, 2.416, 5.485], [7.478, 7.368, 6.313], [3.532, 6.531, 6.316], [8.811, 2.454, 8.396], [2.267, 9.907, 11.896], [6.568, 6.095, 6.85], [9.081, 3.72, 9.438], [2.265, 0.998, 9.113], [6.409, 3.118, 14.783], [2.935, 6.519, 7.836], [0.822, 9.356, 12.39], [10.207, 0.818, 5.428], [3.209, 9.513, 6.299], [5.494, 4.471, 11.541], [10.03, 8.741, 11.621], [2.12, 1.037, 11.733], [3.771, 2.645, 10.348], [8.993, 1.141, 9.309], [2.65, 5.409, 5.502], [6.499, 6.269, 8.471], [6.351, 2.476, 9.833], [4.184, 0.282, 5.924], [2.167, 3.931, 6.043], [0.854, 5.42, 9.452], [8.343, 9.506, 7.941], [10.048, 2.59, 7.376], [7.651, 6.833, 9.509], [8.185, 0.568, 14.104], [9.527, 10.202, 8.838], [7.704, 5.778, 10.709], [0.786, 3.398, 5.34], [4.009, 4.212, 11.103], [2.198, 1.939, 10.41], [10.002, 9.384, 10.137], [2.599, 9.27, 10.426], [9.75, 5.906, 12.595], [2.064, 4.099, 7.677], [3.204, 10.161, 9.233], [10.078, 4.596, 11.666], [1.741, 9.798, 5.704], [10.497, 4.231, 10.162], [8.673, 8.107, 7.146], [3.147, 9.31, 7.902], [10.122, 7.136, 11.597], [3.586, 9.591, 12.738], [7.112, 8.978, 11.658], [3.262, 2.797, 5.638], [2.335, 5.307, 8.748], [7.297, 8.32, 10.165], [6.74, 10.569, 11.814], [7.306, 1.226, 12.83], [8.612, 8.998, 12.374], [0.245, 10.005, 6.238], [4.88, 2.828, 24.38], [5.97, 2.751, 20.823], [5.978, 6.388, 20.744], [2.439, 2.827, 24.441], [9.861, 1.104, 20.29], [3.588, 4.577, 24.015], [10.088, 8.076, 22.427], [2.042, 9.811, 19.28], [1.0, 6.326, 22.917], [10.129, 9.832, 24.377], [3.523, 2.876, 20.378], [7.951, 7.64, 15.154], [5.886, 1.178, 18.631], [6.021, 9.894, 20.666], [2.888, 4.764, 15.203], [10.128, 2.831, 24.379], [7.687, 2.829, 24.434], [3.587, 1.076, 24.014], [7.368, 1.079, 22.616], [1.576, 6.97, 16.94], [8.834, 4.578, 24.008], [4.742, 4.652, 20.268], [2.439, 9.825, 24.44], [1.002, 2.828, 22.911], [10.091, 1.085, 22.423], [2.173, 2.982, 18.914], [4.678, 1.079, 20.385], [8.493, 8.147, 18.579], [6.277, 4.559, 18.935], [11.282, 4.562, 18.789], [3.587, 8.075, 24.017], [1.562, 9.865, 17.174], [2.006, 6.332, 19.05], [6.25, 6.329, 22.907], [7.364, 4.579, 22.617], [8.835, 8.078, 24.009], [3.198, 8.169, 18.645], [7.82, 5.601, 15.455], [4.84, 1.079, 22.429], [11.085, 8.101, 18.956], [7.688, 6.329, 24.432], [4.881, 9.831, 24.386], [9.678, 7.983, 20.334], [4.839, 8.083, 22.43], [4.651, 8.055, 20.302], [8.837, 1.079, 24.006], [2.116, 1.078, 22.625], [1.003, 9.826, 22.91], [11.23, 6.302, 20.762], [9.978, 4.51, 20.332], [3.351, 0.875, 18.828], [6.25, 2.828, 22.908], [6.3, 5.946, 16.682], [4.413, 6.588, 13.545], [11.272, 2.797, 20.768], [2.114, 4.579, 22.629], [2.441, 6.326, 24.447], [4.883, 6.329, 24.383], [11.213, 9.923, 20.79], [7.688, 9.829, 24.435], [3.483, 9.761, 20.697], [11.297, 1.16, 18.786], [10.085, 4.584, 22.424], [4.837, 4.582, 22.427], [10.129, 6.328, 24.388], [8.808, 2.877, 19.984], [2.116, 8.073, 22.628], [7.259, 9.757, 18.932], [6.249, 9.829, 22.911], [7.168, 6.366, 18.512], [8.32, 5.761, 13.343], [7.366, 8.08, 22.618], [7.374, 3.727, 10.92], [3.981, 10.341, 16.295], [4.417, 7.694, 15.913], [9.618, 9.371, 16.209], [2.708, 8.389, 16.414], [8.829, 5.906, 17.149], [4.425, 1.364, 17.088], [0.747, 3.098, 13.991], [8.274, 2.38, 12.262], [5.987, 4.661, 14.451], [2.446, 8.5, 14.635], [4.451, 8.355, 13.926], [9.422, 2.349, 14.187], [5.95, 9.448, 14.464], [4.62, 5.673, 15.507], [2.968, 2.511, 17.073], [8.728, 6.091, 20.038], [7.046, 2.792, 19.174], [8.678, 9.833, 20.501], [9.976, 7.578, 17.185], [1.788, 4.524, 13.814], [7.993, 3.422, 15.154], [6.324, 6.0, 12.496], [10.313, 0.385, 17.094], [3.314, 4.744, 18.69], [5.621, 2.501, 16.074], [8.856, 0.654, 18.387], [7.657, 9.465, 15.243], [2.871, 4.186, 12.238], [10.2, 1.666, 15.924], [5.993, 8.076, 18.761], [3.454, 6.405, 20.5], [7.035, 9.96, 16.865]]}, "run_times": ["melt and quench of 2 cells with the learned potential PET-MAD, 64 runs (177 atoms): 2,523 to 6,088 s each on 4 vCPUs (AMD EPYC, Intel Xeon).", "r²SCAN relaxation, 128 runs (177 atoms): 108 to 919 s each on 16 vCPUs (AMD EPYC, Intel Xeon).", "HSE06 single point, 4 runs (177 atoms): 481 to 632 s each on 16 vCPUs (AMD EPYC)."]}